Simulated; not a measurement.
{"reaction": "B(iBu)Cl2 → BCl2 + iBu", "what": "Loss of iBu from dichloro(isobutyl)borane as a radical, in the gas", "ligands": {"iBu": "isobutyl"}, "about": "Each species is calculated as one uncharged molecule in vacuum, in its lowest form found, whatever its form in a real solid, liquid or vapour. Molecules are chosen to fill series, and some have never been made.", "series": ["Loss of iBu from M(iBu)Cl2 as a radical, in the gas", "Loss of X from BCl2X as a radical, in the gas", "Loss of iBu from B(iBu)Z2 as a radical, in the gas"], "method": {"program": "The DFT code, in Gaussian basis sets, with all electrons and scalar relativity (X2C).", "structures": "Shapes, conformers and spins were searched with the learned potential OrbMol-v2. The lowest few of each spin were then relaxed in PBE0-D3(BJ), which also gave the harmonic vibrations. That used x2c-TZVPPall on C and H, and the energies' basis on other atoms.", "energies": "Single points on those structures, each with a search for lower electronic states, in x2c-TZVPPall (quadruple zeta from K on) with added diffuse functions, and with no counterpoise correction. Open shells are unrestricted, and so is a singlet where that lowers it. Each species has the spin that is lowest in ωB97M-V, which is the main method. ωB97M(2) is a double hybrid.", "CCSD(T)": "On restricted Hartree–Fock orbitals, in x2c-TZVPPall, plus MP2's change on going to x2c-QZVPPall with added diffuse functions. Hf to Hg instead have cc-pwCVTZ-PP and cc-pwCVQZ-PP, with core potentials. The valence is correlated, with any shells just under it, and the rest is frozen. It isn't extrapolated to a complete basis.", "thermal_terms": "An ideal gas at 1 bar, of rigid rotors with PBE0-D3(BJ)'s unscaled harmonic vibrations. The entropy of modes under about 100 cm⁻¹ is damped by Grimme's formula. Only one conformer counts, so entropies and free energies of floppy molecules are rough. All the methods share these terms, and the spin–orbit shift.", "charges_and_bond_orders": "Intrinsic charges and spin populations come from the DFT code's own form of intrinsic atomic orbitals, and bond orders are Wiberg–Mayer indices in similar orbitals.", "spin_orbit_coupling": "Only degenerate radicals' first-order lowering is counted, from their PBE0 orbitals, or for a free atom from the DFT code's built-in PBE atom."}, "check_against_measurements": "This reaction counts as unchecked, as the check had too few cases like it. On 36 measured main-group bond enthalpies (nearly all to H, halogens or alkyls, and none of them to Ga or In), ωB97M-V is off by a mean of 10 kJ/mol (3.1%), and passes the marks that were set beforehand.", "check_of_the_search": "Of 139 random reactions that were searched again, with 2.5 times the effort and other random starts, 0 of 263 species and 2 of 32 saddles came out over 4 kJ/mol lower. The largest fall in a barrier was 41 kJ/mol (13%). The reaction enthalpies moved by a mean of 0.1 kJ/mol (0.04%). That leaves out 1 whose repeat hadn't ended.", "products_less_reactants": {"enthalpy_at_298_K_kJ_per_mol": {"ωB97M-V": 441.7, "PBE0-D3(BJ)": 419.2, "r²SCAN-D4": 395.9, "ωB97M(2)": 440.1, "CCSD(T)": 430.7}, "agreement": "The 5 values agree on its sign. They span 46 kJ/mol, or 10% of ωB97M-V's.", "its_parts_kJ_per_mol": {"ωB97M-V electronic energy": 457.3, "spin–orbit shift": 0.0, "PBE0-D3(BJ) zero-point energy": -19.3, "heating to 298 K": 3.6}, "PBE0-D3(BJ)_entropy_at_298_K_J_per_mol_K": 188, "ωB97M-V_Gibbs_energy_at_1_bar_kJ_per_mol": {"298 K": 386, "500 K": 346, "700 K": 306}, "D3(BJ)_dispersion's_part_of_PBE0's_value_kJ_per_mol": 12.0}, "the_broken_bond_in_PBE0-D3(BJ)": {"ligand": "iBu", "distances_Å": {"B–C": 1.555}, "bond_order": 1.02, "relaxed_force_constant_N_per_m": 382, "ligand's_intrinsic_charge_e": -0.09, "ligand's_Bader_charge_e": -0.6, "electronic_energy_to_part_the_unrelaxed_fragments_kJ_per_mol": 479, "their_relaxation_afterwards_kJ_per_mol": {"the rest": -7, "the ligand": -38}}, "ceilings_on_the_rate": {"method": "A rough ceiling, as no path was searched: the equilibrium constant, times the rate at which the two products would rejoin if every collision of hard spheres 5 Å across did so, and at most kT/h. A barrier to rejoining, a change of spin or the need to line up makes the real rate lower, perhaps by powers of ten. It's the forward rate alone, in the high-pressure limit, so a small molecule at a reactor's pressure can be far slower, and a surface far faster. The rates aren't checked against measurements, and an error of 10 kJ/mol changes one 8-fold at 300 °C. The methods share their entropies, whose error can be tenfold too, and isn't in the spread.", "200 °C": {"log10_of_the_rate_per_s": {"ωB97M-V": -29.0, "PBE0-D3(BJ)": -26.5, "r²SCAN-D4": -23.9, "ωB97M(2)": -28.8, "CCSD(T)": -27.7}, "spread_across_methods_in_powers_of_ten": 5.0, "in_ωB97M-V": {"set_by": "the products' parting", "ΔH_kJ_per_mol": 442, "log10_of_the_prefactor_of_exp(−ΔH/RT)_per_s": 19.8}}, "300 °C": {"log10_of_the_rate_per_s": {"ωB97M-V": -20.4, "PBE0-D3(BJ)": -18.4, "r²SCAN-D4": -16.3, "ωB97M(2)": -20.3, "CCSD(T)": -19.4}, "spread_across_methods_in_powers_of_ten": 4.2, "in_ωB97M-V": {"set_by": "the products' parting", "ΔH_kJ_per_mol": 441, "log10_of_the_prefactor_of_exp(−ΔH/RT)_per_s": 19.8}}, "400 °C": {"log10_of_the_rate_per_s": {"ωB97M-V": -14.4, "PBE0-D3(BJ)": -12.7, "r²SCAN-D4": -10.9, "ωB97M(2)": -14.3, "CCSD(T)": -13.6}, "spread_across_methods_in_powers_of_ten": 3.5, "in_ωB97M-V": {"set_by": "the products' parting", "ΔH_kJ_per_mol": 440, "log10_of_the_prefactor_of_exp(−ΔH/RT)_per_s": 19.8}}}, "species": [{"species": "B(iBu)Cl2", "name": "dichloro(isobutyl)borane", "formula": "C4H9BCl2", "spin": "singlet", "starts_relaxed": {"by the learned potential": 32, "by DFT, until clearly higher": 1}, "in_PBE0-D3(BJ)": {"bonds_to_the_centre": [{"ligand": "iBu", "count": 1, "distances_Å": {"B–C": 1.555}, "bond_order": 1.02, "relaxed_force_constant_N_per_m": 382, "ligand's_intrinsic_charge_e": -0.09}, {"ligand": "Cl", "count": 2, "distances_Å": {"B–Cl": 1.752}, "bond_order": 1.21, "relaxed_force_constant_N_per_m": 333, "ligand's_intrinsic_charge_e": -0.07}], "angles_degrees": {"C–B–Cl": [121, 122], "Cl–B–Cl": [117]}, "centre's_charge_e": {"intrinsic": 0.23, "Bader": 2.02}, "dipole_moment_D": 1.55, "highest_filled_level_eV": -8.74, "orbital_gap_eV": 7.49, "zero_point_energy_kJ_per_mol": 337.4, "entropy_at_298_K_J_per_mol_K": 396, "strongest_harmonic_infrared_bands_[cm⁻¹,km/mol]": [[935, 241], [1103, 98], [1292, 51], [3111, 57], [3121, 60]], "atoms_Å": "B 0.000 0.000 0.000; C -3.722 -0.886 -0.967; C -2.600 -0.469 -0.029; C -2.638 -1.281 1.257; C -1.241 -0.608 -0.715; H -3.611 -1.934 -1.261; H -3.726 -0.283 -1.878; H -4.697 -0.778 -0.487; H -2.743 0.586 0.229; H -1.862 -0.965 1.957; H -3.602 -1.177 1.760; H -2.487 -2.343 1.044; H -1.268 -0.096 -1.690; H -1.043 -1.657 -0.958; Cl -0.124 1.397 1.051; Cl 1.602 -0.650 -0.285"}}, {"species": "BCl2", "name": "boron dichloride", "formula": "BCl2", "spin": "doublet", "⟨S²⟩_in_ωB97M-V": 0.752, "starts_relaxed": {"by the learned potential": 8, "by DFT, until clearly higher": 3}, "in_PBE0-D3(BJ)": {"bonds_to_the_centre": [{"ligand": "Cl", "count": 2, "distances_Å": {"B–Cl": 1.719}, "bond_order": 1.35, "relaxed_force_constant_N_per_m": 373, "ligand's_intrinsic_charge_e": -0.01}], "angles_degrees": {"Cl–B–Cl": [125]}, "centre's_charge_e": {"intrinsic": 0.02, "Bader": 1.42}, "centre's_intrinsic_spin_population": 0.88, "dipole_moment_D": 0.28, "highest_filled_level_eV": -6.45, "orbital_gap_eV": 4.4, "zero_point_energy_kJ_per_mol": 11.9, "entropy_at_298_K_J_per_mol_K": 270, "strongest_harmonic_infrared_bands_[cm⁻¹,km/mol]": [[282, 1], [703, 19], [1008, 388]], "atoms_Å": "B 0.000 0.000 0.000; Cl -1.614 -0.338 0.486; Cl 0.955 -0.980 -1.041"}}, {"species": "iBu", "name": "isobutyl radical", "formula": "C4H9", "smiles": "[CH2]C(C)C", "spin": "doublet", "⟨S²⟩_in_ωB97M-V": 0.753}], "run_times": ["search over shapes, conformers and spins, with the learned potential OrbMol-v2, 3 runs (3 to 16 atoms): 9 to 82 s each on 4 vCPUs (AMD EPYC, Intel Xeon).", "PBE0-D3(BJ) relaxations and vibrations, in the DFT code (16 atoms): 98 s on 8 vCPUs (AMD EPYC).", "single points in four functionals, with PBE0's charges and bond orders, in the DFT code (16 atoms): 70 s on 8 vCPUs (AMD EPYC).", "PBE0-D3(BJ) relaxations and vibrations, in the DFT code, 2 runs (3 to 13 atoms): 43 to 58 s each on 4 vCPUs (AMD EPYC, Intel Xeon).", "single points in four functionals, with PBE0's charges and bond orders, in the DFT code, 2 runs (3 to 13 atoms): 13 to 35 s each on 4 vCPUs (AMD EPYC).", "CCSD(T) in a triple-zeta basis, and MP2 in a quadruple-zeta one, in the DFT code (16 atoms): 138 s on 16 vCPUs (AMD EPYC).", "CCSD(T) in a triple-zeta basis, and MP2 in a quadruple-zeta one, in the DFT code (3 atoms): 8 s on 4 vCPUs (AMD EPYC).", "CCSD(T) in a triple-zeta basis, and MP2 in a quadruple-zeta one, in the DFT code (13 atoms): 80 s on 8 vCPUs (AMD EPYC).", "PBE0-D3(BJ) single points of the two unrelaxed fragments, in the DFT code (3 atoms): 7 s on 4 vCPUs (AMD EPYC)."]}